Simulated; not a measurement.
{"formula": "LaOBr", "space_group": "P4/nmm", "property": "an insulator's optical gap, which is its quasiparticle gap less the exciton's binding", "method": {"name": "G₀W₀ with the Bethe–Salpeter equation, starting from the crystal as relaxed in r²SCAN", "program": "dft", "as_run": ["Optical gap by G₀W₀ and the Bethe–Salpeter equation, in the DFT code, from r²SCAN's states on its structure from r²SCAN. Spin–orbit coupling, phonons and the ions' screening are left out. G₀W₀'s gap includes the effect of the self-energy's off-diagonal terms."], "by_quantity": ["optical gap: G₀W₀ and the Bethe–Salpeter equation, for the lowest exciton, which may be dark or indirect"], "in_general": "The lowest singlet exciton's binding energy is taken off G₀W₀'s gap from r²SCAN. Spin–orbit coupling, phonons and the ions' screening are left out. The result missed 45 measured optical gaps above 3 eV by 0.4 eV on average, against HSE06's 0.8. It averaged 0.3 eV too low above 5 eV. Those tests extrapolated the basis, where this calculation takes the DFT code's correction for it, and their errors needn't hold where compact d or f levels form a band edge. None of these tests had the self-energy's off-diagonal terms. The DFT code calculates the quasiparticle levels and solves the equation. Our own scripts extrapolate both in k-points, apply the DFT code's correction for the incomplete basis and the effect of its off-diagonal terms, subtract the binding from the gap, and use the Wannier–Mott formula for an exciton that is too wide.", "caveats": ["No parameter was fitted to measurement, but r²SCAN is G₀W₀'s usual start here because it came nearest to measured gaps in tests, which may have included this crystal."]}, "caution": "Some of these results are doubtful; see the notes after them.", "structure": {"origin_choice": 2, "cell": {"a": 4.142, "c": 7.647}, "sites": [["La", "2c", 0.25, 0.25, 0.1572], ["O", "2a", 0.75, 0.25, 0], ["Br", "2c", 0.25, 0.25, 0.6427]], "relaxed_in": "r²SCAN", "starting_structure": "a measured one from the Crystallography Open Database"}, "values": {"optical_gap_by_G₀W₀_and_the_Bethe–Salpeter_equation_in_eV": 5.8, "energy_of_the_lowest_direct_exciton_by_G₀W₀_and_the_Bethe–Salpeter_equation_in_eV": 5.8, "excess_of_the_least_direct_gap_over_the_band_gap_by_G₀W₀_before_the_exciton_in_eV": 0, "binding_energy_of_the_exciton_that_the_optical_gap_counts_in_eV": 0.4, "band_gap_by_G₀W₀_before_the_exciton_in_eV": 6.2, "is_found_to_have_a_dark_or_weak_lowest_exciton_with_no_bright_line_within_0.4_eV_(counted_as_no_if_its_brightness_isn't_calculated)": false}, "notes_on_the_results": {"notes": ["Optical gap by G₀W₀ and the Bethe–Salpeter equation, in the DFT code, from r²SCAN's states on its structure from r²SCAN. Spin–orbit coupling, phonons and the ions' screening are left out. G₀W₀'s gap includes the effect of the self-energy's off-diagonal terms.", "Band gap by G₀W₀: 6.20 eV, direct, at Γ. Other k-points, in another valley or along a flat band, lie so near an edge in energy that whether the gap is direct is too close to tell. Taken at face value, the valence band is 0.07 eV lower at a point near k = (0.12, 0, 0.33) than at Γ. Here k is in the reciprocal axes of the conventional cell. The band gap includes −0.12 eV from the DFT code's correction for its incomplete basis, and −0.48 eV from the self-energy's off-diagonal terms, which let the bands mix. The Bethe–Salpeter equation is solved without either, and the binding energy is then adjusted by a rough estimate of their effect.", "On r²SCAN's bands, all moved by one shift, the equation binds the lowest singlet exciton by 0.47 eV below the least direct gap, with an electronic permittivity of 3.93 in the random-phase approximation, after numerical corrections to the 0.43 and 0.42 eV that meshes of 256 and 605 k-points give. On G₀W₀'s own levels, by a run on a coarse mesh, that becomes 0.40 eV.", "The lowest singlet (2 states alike) is dark, with an oscillator strength under 0.0001 per nm³. It sets the optical gap all the same, since it can still absorb a little, by itself or with a phonon. The first bright line lies about 283 meV above it.", "Optical gap: 5.80 eV, with a numerical error of about 0.26 eV. That error's share from the basis isn't measured for this crystal, but is taken as 40% of G₀W₀'s correction for it, and at least 0.25 eV.", "r²SCAN can mix the empty f levels of La with the d levels, which the off-diagonal terms can undo. Any remark on the bands' order is for the states before they mix.", "The compact f levels of La converge very slowly with the basis in GW, so where they form a band edge, the gap rests on the DFT code's correction for that basis, and may be off by a few tenths of an eV.", "The self-energy's off-diagonal terms, which G₀W₀ usually leaves out, are included here. They change its band gap by −0.48 eV, and that figure may be off by an amount that isn't measured for this crystal."], "on_the_method": {"caveats": ["The compact f levels of La converge very slowly with the basis in GW, so where they form a band edge, the gap rests on the DFT code's correction for that basis, and may be off by a few tenths of an eV.", "The self-energy's off-diagonal terms, which G₀W₀ usually leaves out, are included here. They change its band gap by −0.48 eV, and that figure may be off by an amount that isn't measured for this crystal."], "uncertainty_of_the_calculation": {"optical gap": "0.26 eV"}}}, "run_times": {"this_calculation": ["G₀W₀@r²SCAN quasiparticle energies with their ground state, 2 runs (6 atoms, 322 bands, 100 eV screening cutoff): 29 s (32 k-points) and 63 s (64 k-points) on 4 vCPUs (AMD EPYC).", "G₀W₀@r²SCAN quasiparticle energies without the basis correction, with their ground state (6 atoms, 64 k-points, 322 bands, 100 eV screening cutoff): 59 s on 4 vCPUs (Intel Xeon).", "G₀W₀@r²SCAN quasiparticle energies with the basis correction, with their ground state (6 atoms, 64 k-points, 240 bands, 100 eV screening cutoff): 2.2 min on 4 vCPUs (Intel Xeon).", "G₀W₀@r²SCAN quasiparticle energies with the basis correction and off-diagonal terms, with their ground state (6 atoms, 64 k-points, 272 bands, 100 eV screening cutoff): 2.5 min on 4 vCPUs (Intel Xeon).", "r²SCAN single point with band energies, 3 runs (6 atoms): from 4 s (64 k-points, bands at 8 k-points) to 10 s (294 k-points, bands at 53 k-points) on 4 vCPUs (Intel Xeon), summing to 21 s.", "r²SCAN DFPT permittivity and Born charges with their ground state (6 atoms, 100 k-points, 400-point k-mesh for the field's response in a reduced basis, 864-point k-mesh for the sum of the electric susceptibility): 69 s on 4 vCPUs (Intel Xeon).", "BSE@r²SCAN singlet and triplet excitons with their ground state and RPA screening, 5 runs (6 atoms): from 9 s (75 k-points, 5 valence and 10 conduction bands, 105 empty bands in the screening, 50 eV screening cutoff) to 4.8 min (605 k-points, 5 valence and 10 conduction bands, 105 empty bands in the screening, 50 eV screening cutoff) on 16 vCPUs, summing to 7.5 min.", "BSE@G₀W₀@r²SCAN singlet exciton with its quasiparticle energies and ground state (6 atoms, 256 k-points, 5 valence and 10 conduction bands, 298 empty bands in the screening, 100 eV screening cutoff): 19 min on 16 vCPUs (Intel Xeon).", "Together these used 7.6 vCPU-hours."]}}